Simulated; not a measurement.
{"formula": "KPrP4O12", "space_group": "C2/c", "property": "electric field gradients and quadrupole couplings", "method": {"name": "r²SCAN", "program": "our DFT code", "known_error": "In our tests on 74 crystals, 83 quadrupole couplings of various elements lay typically 10% from the measured ones, and within 25% four times in five, though small ones can be far off."}, "notes": ["The gradients are for atoms at rest. Vzz is the tensor's principal value of largest size. A coupling is the size of eQVzz/h, for the isotope's tabulated quadrupole moment Q (Stone, IAEA, INDC(NDS)-0833, 2021). A site's number counts its element's sites in the structure's order.", "Any hyperfine field from the 4f moments of Pr is left out.", "The remaining notes are on the crystal's structure and ground state.", "Pr is calculated as trivalent, with its 4f electrons held in the core, so their moment and levels are left out. Its PAW file is pslibrary's, regenerated with an added f projector that was set by agreement with VASP.", "Pr's filled 4f level can really lie above the anions' bands, and narrow the gap greatly.", "The gap in r²SCAN is usually too narrow, unless a real 4f level lies inside it."], "caution": "Some of these results are doubtful; see the notes after them.", "values": {"sites": {"K": {"Vzz_1e21_V_per_m2": -0.93, "asymmetry": 0.5, "Vzz_axis": "along b", "isotope": "39K", "quadrupole_coupling_size_MHz": 1.35, "highest_NQR_line_MHz": 0.703}, "Pr": {"Vzz_1e21_V_per_m2": null}, "P1": {"Vzz_1e21_V_per_m2": -7.37, "asymmetry": 0.67}, "P2": {"Vzz_1e21_V_per_m2": -7.95, "asymmetry": 0.59}, "O1": {"Vzz_1e21_V_per_m2": 8.28, "asymmetry": 0.08, "isotope": "17O", "quadrupole_coupling_size_MHz": 5.13, "highest_NQR_line_MHz": 1.54}, "O2": {"Vzz_1e21_V_per_m2": 13.6, "asymmetry": 0.24, "isotope": "17O", "quadrupole_coupling_size_MHz": 8.45, "highest_NQR_line_MHz": 2.51}, "O3": {"Vzz_1e21_V_per_m2": 13.6, "asymmetry": 0.46, "isotope": "17O", "quadrupole_coupling_size_MHz": 8.41, "highest_NQR_line_MHz": 2.43}, "O4": {"Vzz_1e21_V_per_m2": 8.41, "asymmetry": 0.33, "isotope": "17O", "quadrupole_coupling_size_MHz": 5.21, "highest_NQR_line_MHz": 1.53}, "O5": {"Vzz_1e21_V_per_m2": 8.53, "asymmetry": 0.34, "isotope": "17O", "quadrupole_coupling_size_MHz": 5.28, "highest_NQR_line_MHz": 1.55}, "O6": {"Vzz_1e21_V_per_m2": 8.54, "asymmetry": 0.22, "isotope": "17O", "quadrupole_coupling_size_MHz": 5.29, "highest_NQR_line_MHz": 1.57}}}, "structure": {"cell": {"a": 7.928, "b": 12.493, "c": 10.704, "beta": 110.31}, "sites": [["K", "4e", 0, 0.1838, 0.25], ["Pr", "4e", 0, 0.8797, 0.25], ["P", "8f", 0.0412, 0.3293, 0.0016], ["P", "8f", 0.2156, 0.4779, 0.4414], ["O", "8f", 0.0619, 0.2458, 0.5941], ["O", "8f", 0.0705, 0.427, 0.9163], ["O", "8f", 0.0897, 0.375, 0.4248], ["O", "8f", 0.1562, 0.016, 0.4188], ["O", "8f", 0.208, 0.2976, 0.1123], ["O", "8f", 0.2182, 0.0231, 0.6719]], "relaxed_in": "r²SCAN", "starting_structure": "a calculated one from the Materials Project"}, "ground_state": {"method": "r²SCAN", "program": "our DFT code", "energy_above_hull_meV_per_atom": 0, "magnetic_order_without_4f_moments": "none"}, "notes_on_the_results": {"notes": ["In 10²¹ V/m², Vzz comes out as −4.65 (asymmetry 0.85) at Pr. That isn't given as a value, since the 4f electrons are frozen as a round shell, which leaves out their own gradient.", "Where the asymmetry is near 1, Vzz's sign and axis say little."]}, "run_times": {"this_property": ["Our DFT code, r²SCAN single point with electric field gradients (36 atoms, 100 k-points): 19 s on 16 vCPUs (AMD EPYC)."]}}